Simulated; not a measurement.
{"formula": "BaYAuSe2S", "space_group": "Cmcm", "property": "electric field gradients and quadrupole couplings", "method": {"name": "r²SCAN+rVV10", "program": "dft", "known_error": "These runs use's own PAW data, which differ from the ground state's."}, "notes": ["The gradients are for atoms at rest. Vzz is the tensor's principal value of largest size. A coupling is the size of eQVzz/h, for the isotope's tabulated quadrupole moment Q (Stone, IAEA, INDC(NDS)-0833, 2021).", "Spin–orbit coupling is left out, which can move the gradients at and beside Au. In our tests it moved some heavy elements' by next to nothing, and Bi's in Bi₂Se₃ by over half.", "The remaining notes are on the crystal's structure and ground state.", "The gap in r²SCAN+rVV10 is typically 20 to 30% too narrow, by our tests."], "caution": "Some of these results are doubtful; see the notes after them.", "structure": {"cell": {"a": 4.178, "b": 13.93, "c": 10.431}, "sites": [["Ba", "4c", 0, 0.2577, 0.25], ["Y", "4a", 0, 0, 0], ["Au", "4c", 0, 0.5316, 0.25], ["Se", "8f", 0, 0.3593, 0.5491], ["S", "4c", 0, 0.9264, 0.25]], "relaxed_in": "r²SCAN+rVV10", "starting_structure": "a calculated one from the Open Quantum Materials Database"}, "values": {"sites": {"Ba": {"Vzz_1e21_V_per_m2": 0.77, "asymmetry": 0.74, "isotope": "137Ba", "quadrupole_coupling_size_MHz": 4.4, "highest_NQR_line_MHz": 2.39}, "Y": {"Vzz_1e21_V_per_m2": 2.39, "asymmetry": 0.61}, "Au": {"Vzz_1e21_V_per_m2": -5.26, "asymmetry": 0.63, "Vzz_axis": "along c", "isotope": "197Au", "quadrupole_coupling_size_MHz": 69.6, "highest_NQR_line_MHz": 37.1}, "Se": {"Vzz_1e21_V_per_m2": 18.0, "asymmetry": 0.09}, "S": {"Vzz_1e21_V_per_m2": -6.22, "asymmetry": 0.85, "isotope": "33S", "quadrupole_coupling_size_MHz": 10.4, "highest_NQR_line_MHz": 5.81}}}, "ground_state": {"method": "r²SCAN+rVV10", "program": "dft", "energy_above_hull_meV_per_atom": 28, "magnetic_order": "none"}, "notes_on_the_results": {"notes": ["By Löwdin's projections in the DFT code, Au's d orbitals hold 9.71 electrons, and dxy + dx²−y² − (dxz + dyz)/2 − dz² is +0.02, with z along the axis of Vzz. These counts move charge from anions to cations, so they compare only between sites with like neighbours, and to about 0.03 electron. A positive imbalance makes Vzz more positive, but uneven p orbitals, which aren't counted, often outweigh it.", "The gradient at Au is less sure than the known error says. Those of linear gold(I) were 11 to 38% too small, and those of square-planar gold(III) up to 1.9 mm/s off, most of all where the measured one is near zero.", "Where the asymmetry is near 1, Vzz's sign and axis say little."]}, "run_times": {"this_property": ["r²SCAN+rVV10 single point with electric field gradients (12 atoms, 144 k-points): 18 s on 4 vCPUs (Intel Xeon).", "r²SCAN+rVV10 single point (12 atoms, 144 k-points): 36 s on 4 vCPUs (AMD EPYC).", "Together these used 3.6 vCPU-minutes."]}}